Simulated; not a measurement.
{"step": "TiI4* → TiI3* + I*", "face": "γ-TiAl(110)", "about": "Part of a network of reactions for the thermal atomic layer deposition of TiAl on itself. The slab was cut from the crystal at rev-vdW-DF2's lattice (a = 2.808, c = 4.064 Å), and is 8.4 Å thick, with its lowest 57% of atoms held and Al outermost. Its indices are those of the usual four-atom cell, whose a is √2 times that one. In rev-vdW-DF2 it had the lowest surface energy, by only 1 to 3%, of 8 endings of 5 low-index faces that aren't polar, each in its smallest cell, at chemical potentials midway between those of the film's equilibria with its two neighbouring solids. In rev-vdW-DF2's tests of this slab with Cl, CO and an adatom, a finer k-mesh than the energies' moved an energy of adsorption by up to 0.02 eV (1.3%), a wider cell (where the site was the same) by 0.02 eV (1.4%), and more held layers by 0.09 eV (6.0%), where the percentages are of those energies' mean size. The film is taken to be this form of the crystal, though it may grow in another, or be amorphous. The clean slab has no moment in rev-vdW-DF2, but r²SCAN+rVV10 has a magnetic state that is 5 meV an atom lower, which isn't used.", "method": "Plane-wave PAW DFT in our DFT code. rev-vdW-DF2 made the structures and vibrations, from starts that learned potentials proposed, and r²SCAN+rVV10, optB88-vdW and RPBE are single points on those structures. optB88-vdW is close kin to rev-vdW-DF2, so their agreement shows little, and RPBE has no dispersion, so it binds large fragments too weakly. A star marks what is adsorbed. Each fragment is alone in its cell on a clean face, where a film that grows is crowded and rough. Energies are electronic, with no zero-point energy unless they say so. The slab is Al48Ti36, with its lowest 48 atoms held, in a cell of 1.37 nm² by 27.5 Å, with a dipole correction. Its k-mesh is 2×2 shifted for structures and 3×3 for energies, which are extrapolated from a Gaussian smearing of 0.2 eV. Each energy had a search for lower electronic states. rev-vdW-DF2's also tested for a magnet, and the other methods have spin only where it found one. Wavenumbers are with the slab held still, so by the reduced mass the stretch of a bond to one of its atoms is too low, by up to about half where that atom is much the lighter. Reactants and products are each at their lowest found, and apart, from runs that aren't among those timed here. For a metal complex that any cycle doses, a whole silane, H2, O2, O3 and N2O, that is only among the forms in which it lands from the gas. Free molecules and solids were relaxed in rev-vdW-DF2 too, in cells and meshes of their own, and each method has one cutoff for them and the slab. Atoms count as bonded within 1.22 times the sum of their covalent radii plus 0.1 Å, and hollows of different stacking aren't told apart.", "search": "The learned potential PET-MAD began 18 scans and 40 guesses with the bonds half made, and refined the lowest, which it also tried at 24 other places. Another learned potential climbed from 32 copies of the lowest tops. DFT tried 3 of the lowest paths, and a lower one may exist. Moves between sites and conformers are taken to be faster than the step. One calculator jumped between all these structures, which is the likely cause of any warning on its trajectory's energy.", "known_errors": ["Against 15 barriers of small molecules on Ru, Rh, Ir and NiAl, derived from measurements (three are those of functionals that match molecular beams, one of them RPBE), the mean absolute error was 0.41 eV (46% of the mean size) in rev-vdW-DF2, 0.50 (55%) in r²SCAN+rVV10, 0.35 (39%) in optB88-vdW and 0.16 (18%) in RPBE. On average rev-vdW-DF2 put the 7 from the gas 0.56 eV (77%) too low, the 5 splittings on the surface 0.29 eV (31%) too low and the 3 recombinations 0.28 eV (22%) too high. In rev-vdW-DF2, 29 differences between them of over 0.2 eV (0.87 on average) were 58% off, and 86% had the right sign. So rev-vdW-DF2 missed our pass mark (0.2 eV and 25%, with differences under 50% off and 85% right in sign). RPBE met it. Trends between faces are barely tested. No measured case had a halogen, a precursor or a large ligand, or was on Mo or a silicide.", "In all 26 whole reactions that were checked against tabulated enthalpies (of metal halides, carbonyls and RuO₄), all four methods put the way from the gaseous precursor to the film too far uphill, by a mean 1.6 to 1.9 eV a molecule (47% to 57% of the mean size). Their spread doesn't show this error, and how it's shared among the steps is unknown.", "A random 162 steps were searched again on PET-MAD alone, about three times as hard and from another seed. In rev-vdW-DF2 its top was over 0.1 eV lower (about 14% of a typical barrier) in 24, and that much higher in 11. Only 10 of the lower ones were converged saddles that lead to the products, and those were at most 0.5 eV lower.", "As a test of the program alone, VASP made r²SCAN+rVV10 single points on the same structures for 1099 steps of smaller fragments without spin. Its barriers differed from our DFT code's by a mean 0.004 eV (0.6% of their mean size), and by at most 0.03."], "outcome": "The top is a saddle that was converged on DFT's forces, with a negative curvature along its mode. DFT relaxations from its two sides gave the structures before and after it. Those could stop at 0.05 eV/Å, so either may be a shelf and no true minimum. It's the highest point of a path of several stages, not all of which DFT followed. The reactants are still whole on both sides of this saddle, so it only changes how they're bound. ", "top_above_the_reactants_eV": {"rev-vdW-DF2": 0.13, "r²SCAN+rVV10": 0.11, "optB88-vdW": 0.17, "RPBE": 0.22, "range": "0.11 eV, 70% of their mean size (0.06 eV without RPBE)"}, "top_above_the_free_molecule_eV": {"rev-vdW-DF2": -0.86, "r²SCAN+rVV10": -0.84, "optB88-vdW": -0.95, "RPBE": 0.05, "range": "1.00 eV, 148% of their mean size (0.11 eV without RPBE)", "signs": "differ, but only by RPBE's"}, "reaction_energy_eV": {"rev-vdW-DF2": -1.47, "r²SCAN+rVV10": -1.61, "optB88-vdW": -1.33, "RPBE": -1.08, "range": "0.53 eV, 39% of their mean size (0.28 eV without RPBE)", "signs": "agree"}, "rates": {"about": "By transition-state theory, at kT/h over the highest in free energy of the top and the two sides, with no tunnelling, diffusion or count of equivalent paths. Where two fragments meet, a constant is per site, and is to be multiplied by both coverages. The adsorbate's atoms vibrate harmonically on a rigid slab, with imaginary modes and those under 50 cm⁻¹ raised to that, which understates the entropy of what is loosely bound.", "°C": [200, 300, 400], "forward": {"rev-vdW-DF2_zero_point_change_to_the_top_eV": -0.01, "rev-vdW-DF2_prefactor_over_the_top_at_300_°C_per_s": "7.7e+11", "log10_rate_constant_per_s": {"rev-vdW-DF2": [10.5, 10.8, 10.9], "r²SCAN+rVV10": [10.7, 10.9, 11.1], "optB88-vdW": [10.1, 10.5, 10.7], "RPBE": [9.6, 10.0, 10.3], "range": [1.1, 0.9, 0.8], "range_without_RPBE": [0.6, 0.4, 0.4]}}, "backward": {"rev-vdW-DF2_zero_point_change_to_the_top_eV": 0.0, "rev-vdW-DF2_prefactor_over_the_top_at_300_°C_per_s": "1.5e+12", "log10_rate_constant_per_s": {"rev-vdW-DF2": [-4.9, -1.9, 0.2], "r²SCAN+rVV10": [-6.1, -2.9, -0.7], "optB88-vdW": [-3.8, -1.0, 1.0], "RPBE": [-1.7, 0.7, 2.4], "range": [4.4, 3.6, 3.1], "range_without_RPBE": [2.3, 1.9, 1.7]}}, "from_the_gas": {"about": "Of an ideal gas that is trapped at every collision, and then either leaves or takes this step, on 15 sites a nm².", "collisions_per_site_and_s_at_10_Pa": [3400.0, 3100.0, 2900.0], "log10_chance_per_collision": {"rev-vdW-DF2": [0.0, 0.0, 0.0], "r²SCAN+rVV10": [0.0, 0.0, 0.0], "optB88-vdW": [0.0, 0.0, 0.0], "RPBE": [-6.1, -5.8, -5.6], "range": [6.1, 5.8, 5.6], "range_without_RPBE": [0.0, 0.0, 0.0]}}}, "in_rev-vdW-DF2": {"apart": {"TiI4*": "I to 1 Al (×3)", "TiI3*": "Ti to 4 Al and 1 Ti; I to 1 Al (×3)", "I*": "I to 2 Al"}, "along_the_path": {"before": {"eV_against_the_top_on_the_structures_mesh": -0.12, "parting_Ti1–I4_Å": 2.65, "bonded": "I to 1 Al (×3)"}, "top": {"eV_against_the_top_on_the_structures_mesh": 0.0, "parting_Ti1–I4_Å": 2.75, "bonded": "I to 1 Al (×3)"}, "after": {"eV_against_the_top_on_the_structures_mesh": -1.61, "parting_Ti1–I4_Å": 2.88, "bonded": "Ti to 4 Al and 1 Ti; I to 1 Al (×4)"}}, "at_the_top": {"bonds_to_the_slab_Å": {"I3–Al(s)": [2.8], "I4–Al(s)": [2.76], "I5–Al(s)": [2.85]}, "own_bonds_Å": {"Ti1–I2": 2.62, "Ti1–I3": 2.73, "Ti1–I4": 2.75, "Ti1–I5": 2.67}, "bader_charge_e": -0.92, "bader_charges_e": {"Ti1": 1.39, "I2": -0.45, "I3": -0.63, "I4": -0.64, "I5": -0.58}, "work_function_eV": {"clean": 4.29, "with_it": 4.84}, "moment_of_the_cell_μB": 0.81, "largest_move_of_a_slab_atom_Å": 0.13, "wavenumbers_cm-1": "22i 13 14 17 21 35 49 51 75 90 97 107 215 230 234", "structure_Å": "Ti1 0.00 0.00 2.96; I2 0.18 -0.23 5.57; I3 -1.52 -2.26 2.82; I4 2.58 0.93 2.87; I5 -1.79 1.98 2.89; Al(s) -1.61 -1.55 0.12; Al(s) 2.45 1.25 0.13; Al(s) -1.60 1.27 0.13"}}, "notes": ["TiI4* is taken as it lands from the gas, with no full bond from its Ti to the slab. A form with one may be much lower, and may be the one in which it lands on another face."], "doubts": ["Some of these results are doubtful; see the notes after them."], "notes_on_the_results": {"doubts": ["TiI4* has a moment, but r²SCAN+rVV10 would make the whole slab a magnet. So that method ran without spin, and its energy includes rev-vdW-DF2's change with spin, of -0.06 eV.", "TiI4* has a moment in RPBE that differs from rev-vdW-DF2's by over 2 μB, so that energy may include the slab's own magnetism.", "The top has a moment, but r²SCAN+rVV10 would make the whole slab a magnet. So that method ran without spin, and its energy includes rev-vdW-DF2's change with spin, of -0.08 eV.", "The top has a moment in RPBE that differs from rev-vdW-DF2's by over 2 μB, so that energy may include the slab's own magnetism."]}, "run_times": ["a search for a fragment's poses with the learned potential PET-MAD (89 atoms): 401 s on 16 vCPUs (AMD EPYC).", "a search for a step's saddles with the learned potential PET-MAD (89 atoms): 1,313 s on 16 vCPUs (AMD EPYC).", "rev-vdW-DF2 search for a saddle and its ends in our DFT code, with the learned potential PET-MAD choosing the steps (89 atoms): 34,567 s on 16 vCPUs (Intel Xeon).", "rev-vdW-DF2 relaxation of a slab in our DFT code (84 atoms): 24 s on 16 vCPUs (AMD EPYC).", "rev-vdW-DF2 single point on a slab in our DFT code, with a search for lower electronic states, 4 runs (84 to 89 atoms): 22 to 645 s each on 16 vCPUs (AMD EPYC, Intel Xeon).", "r²SCAN+rVV10 single point on a slab in our DFT code, with a search for lower electronic states, 2 runs (84 to 89 atoms): 122 to 492 s each on 16 vCPUs (AMD EPYC, Intel Xeon).", "optB88-vdW single point on a slab in our DFT code, with a search for lower electronic states, 2 runs (84 to 89 atoms): 37 to 1,097 s each on 16 vCPUs (AMD EPYC, Intel Xeon).", "RPBE single point on a slab in our DFT code, with a search for lower electronic states, 2 runs (84 to 89 atoms): 27 to 1,534 s each on 16 vCPUs (AMD EPYC, Intel Xeon).", "searches for saddles and their ends with a learned potential, and not DFT (89 atoms): 15 s on one shared H100.", "rev-vdW-DF2 force constants of an adsorbate by finite differences in our DFT code (89 atoms): 993 s on 16 vCPUs (AMD EPYC)."]}